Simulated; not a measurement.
{"formula": "Ta5VPt2", "space_group": "P-4m2", "property": "relaxed structure and formation energy", "method": {"name": "r²SCAN", "program": "our DFT code", "known_error": "On magnetic metals in our tests, it missed measured formation enthalpies by 0.08 eV per atom and volumes by 2% on average. Its competing phases and elements may have used any of our builds. Put on one zero, their energies agreed within 0.13 meV per atom in nine of ten, but about one magnetic run in fifty ended in another state."}, "notes": ["A learned potential took the relaxation's first steps, and DFT finished it. No distortion of lower symmetry was looked for, except any that an order of spins or orbitals brings, so the crystal may be unstable against one.", "The values with spin–orbit coupling rest on a further run, with no atom moved and the spins started along c. All the others leave it out. In our tests on six compounds, our DFT code and VASP differed by 0.01 eV per atom on average in the coupling's effect on the formation energy.", "The hull is built from a list of measured and predicted phases of these elements, in the same method. Most of those were relaxed by a learned potential and then loosely by DFT, which in a few left the potential's cell as it was.", "In our tests the cohesive energies of 22 transition metals missed by 0.4 eV per atom on average, and a compound carries its elements' errors in proportion.", "The states at the Fermi level are averaged over about 0.1 eV.", "A label such as Ta1 counts that element's sites, in the structure's order.", "The formation energy is relative to bcc Ta, bcc V and fcc Pt.", "Our list of phases has no other structure of this formula, so none was compared.", "r²SCAN can give a metal moments that are too large, or that the real one lacks, and can choose the wrong order."], "values": {"formation_energy_eV_per_atom": -0.457, "energy_above_hull_meV_per_atom": 8, "cohesive_energy_eV_per_atom": 7.43, "band_gap_eV": 0.0, "states_at_fermi_level_per_eV_per_atom": 0.82, "unenhanced_sommerfeld_coefficient_mJ_per_K2_per_mol_of_atoms": 1.92, "density_g_per_cm3": 16.7, "volume_Å3_per_atom": 16.73, "magnetic_order": "ferromagnetic", "kind_of_order_is_decided_in_this_method": true, "net_moment_μB_per_formula_unit": 1.02, "formation_energy_with_spin_orbit_eV_per_atom": -0.473, "band_gap_with_spin_orbit_eV": 0.0, "states_at_fermi_level_with_spin_orbit_per_eV_per_atom": 0.83, "dimensions_of_bonding": 3, "is_polar": false, "nearest_neighbours_Å": {"Ta–V": 2.54, "Ta–Ta": 2.57, "Ta–Pt": 2.83}, "neighbours": {"Ta1": "2 V at 2.54 Å (180° apart), 4 Pt at 2.86 Å and 8 Ta at 3.15 Å", "Ta2": "8 Ta (2 at 2.57 and 6 at 3.08 to 3.16 Å), 4 Pt (1 at 2.83, 1 at 2.86 and 2 at 2.87 Å) and 2 V at 3.13 Å", "V": "10 Ta (2 at 2.54 and 8 at 3.13 Å, the nearest two 180° apart) and 4 Pt at 2.87 Å", "Pt": "10 Ta (2 at 2.83, 4 at 2.86 and 4 at 2.87 Å) and 2 V at 2.87 Å [icosahedron]"}, "lowest_mixture_of_other_formulas": [{"formula": "Ta3Pt", "space_group": "Pm-3n", "share_of_atoms": 0.833, "formation_energy_eV_per_atom": -0.46, "structure_is_by_analogy": true}, {"formula": "V3Pt", "space_group": "Pm-3n", "share_of_atoms": 0.167, "formation_energy_eV_per_atom": -0.492, "structure_is_from": "the Materials Project"}], "energy_above_that_mixture_meV_per_atom": 8}, "structure": {"cell": {"a": 5.135, "c": 5.076}, "sites": [["Ta", "1a", 0, 0, 0], ["Ta", "4k", 0.25, 0.5, 0.2545], ["V", "1d", 0, 0, 0.5], ["Pt", "2g", 0, 0.5, 0.7512]], "relaxed_in": "r²SCAN", "before_relaxation": {"source": "a calculated one from the Open Quantum Materials Database", "space_group": "P-4m2", "cell": {"a": 5.152, "c": 5.081}, "sites": [["Ta", "1a", 0, 0, 0], ["Ta", "4k", 0.25, 0.5, 0.2525], ["V", "1d", 0, 0, 0.5], ["Pt", "2g", 0, 0.5, 0.7474]]}}, "run_times": {"relaxation_and_ground_state": ["The learned potential PET-OMat, first guess at the structure, which DFT may not use (8 atoms): 7 s on 4 vCPUs (Intel Xeon).", "Our DFT code, r²SCAN single point, 8 runs: from 8 s (8 atoms, 250 k-points, light settings) to 74 s (16 atoms, 5×5×5 k-mesh, spin-polarised, light settings) on 4 vCPUs (Intel Xeon), summing to 4.1 min.", "Our DFT code, r²SCAN single point, 5 runs (spin-polarised): from 22 s (16 atoms, 128 k-points, light settings) to 2.5 min (32 atoms, 160 k-points) on 16 vCPUs, summing to 4.5 min.", "Our DFT code, r²SCAN relaxation, 3 runs (spin-polarised): from 17 s (8 atoms, 250 k-points, 5 steps) to 2.5 min (32 atoms, 72 k-points, 4 steps) on 16 vCPUs (Intel Xeon), summing to 3.4 min.", "Our DFT code, r²SCAN single point with band energies (8 atoms, 640 k-points, bands at 168 k-points, spin-polarised): 31 s on 16 vCPUs (Intel Xeon).", "Our DFT code, r²SCAN single point with density of states (8 atoms, 128 k-points, 1,024-point k-mesh for the density of states, spin-polarised): 39 s on 4 vCPUs (Intel Xeon).", "Our DFT code, r²SCAN+SOC single point with density of states (8 atoms, 128 k-points, 1,024-point k-mesh for the density of states): 40 s on 16 vCPUs (Intel Xeon).", "Together these used 2.7 vCPU-hours."]}}